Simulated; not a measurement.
{"formula": "LaRhPt2Ga4", "space_group": "R-3m", "property": "plasma frequency and Fermi velocity", "method": {"name": "r²SCAN", "program": "The DFT code and BoltzTraP2 26.3.1", "known_error": "In our tests on 28 metals, its plasma frequencies missed the measured ones by 13% in the median and were mostly too high, most of all in the magnets Fe and FeSn, at 1.7 and 2.6 times the measured."}, "notes": ["BoltzTraP2 interpolated the bands from 169 irreducible k-points. The sums over the Fermi surface are at 300 K, without spin–orbit coupling. The plasma frequency is Drude's, unscreened. All electrons are taken to have one mean free path λ, which isn't calculated. Correlations that make electrons heavier are left out."], "structure": {"cell": {"a": 4.259, "c": 27.167}, "sites": [["La", "3a", 0, 0, 0], ["Rh", "3b", 0, 0, 0.5], ["Pt", "6c", 0, 0, 0.2323], ["Ga", "6c", 0, 0, 0.1337], ["Ga", "6c", 0, 0, 0.4035]], "relaxed_in": "r²SCAN", "starting_structure": "a calculated one from the Alexandria database"}, "values": {"plasma_frequency_eV": 4.43, "rms_fermi_velocity_1e5_m_per_s": 6.53, "resistivity_times_mean_free_path_1e-16_ohm_m2": 17.1, "lowest_plasma_frequency_eV": 2.69, "highest_plasma_frequency_eV": 5.08, "resistivity_times_mean_free_path_along_best_axis_1e-16_ohm_m2": 13.4, "resistivity_times_mean_free_path_along_worst_axis_1e-16_ohm_m2": 37.3}, "ground_state": {"method": "r²SCAN", "program": "dft", "energy_above_hull_meV_per_atom": 106, "magnetic_order": "none"}, "notes_on_the_results": {"notes": ["The plasma frequency is 5.08 eV in the ab plane and 2.69 along c, with a root mean square of 4.43. On their own k-mesh, these sums have 0.31 states per eV and atom at the Fermi level.", "The resistivity times λ is 13.4 × 10⁻¹⁶ Ω m² in the ab plane and 37.3 along c, with a harmonic mean of 17.1."]}, "run_times": {"this_property": ["r²SCAN single point with band energies (8 atoms, 392 k-points, bands at 66 k-points): 18 s on 4 vCPUs (Intel Xeon).", "r²SCAN single point with band energies, 2 runs (8 atoms, 392 k-points): 11 s (bands at 169 k-points) and 11 s (bands at 320 k-points) on 16 vCPUs (Intel Xeon).", "BoltzTraP2, band interpolation and Boltzmann transport, 2 runs (8 atoms, 5 bands): 4 s (66 irreducible k-points) and 4 s (169 irreducible k-points) on 4 vCPUs (AMD EPYC).", "Together these used 7.6 vCPU-minutes."]}}